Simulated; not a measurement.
{"property": "binding energies and charge levels of a defect pair", "host": "wurtzite ZnO", "formula": "ZnO", "space_group": "P6_3mc", "defect": "N on a site of O next to Si on a site of Zn", "symbol": "N_O–Si_Zn", "method": "The defects' values and the gaps are calculated by DFT, and not measured. The main ones are the hybrid HSE06's, with PBE0's and r²SCAN's beside them where those were obtained. The program is the DFT code, a plane-wave PAW code, at 420 eV, with one mean-value k-point in each supercell. In every functional the cell is held at r²SCAN's lattice, and the host's sites and the distances between them are r²SCAN's. At each charge r²SCAN relaxed many starts in the small cell (sites, bonds made or broken, spins and random moves), and the best of those in the main cell. HSE06 then relaxed the best few at the charges that might be stable, with further starts where a carrier might settle on one atom. PBE0, whose gap is wider, relaxed HSE06's lowest states again. Charged cells have Kumagai and Oba's correction (Phys. Rev. B 89, 195205), by our own code, with the static permittivity. Band edges are the perfect crystal's in the same functional, a hybrid's from a coarse mesh plus r²SCAN's change to a fine one, and they aren't shifted to the measured gap. As a check of the size, r²SCAN's lowest structures were relaxed again in the large cell. There is no spin–orbit coupling, dispersion term or vibrational energy. Each run's spin is collinear and fixed. Open shells with no net spin were tried only on dangling bonds in a covalent crystal, or where some moments had turned over by themselves. Holes on separate anions were mostly tried only with parallel spins, so their net spin is undecided.", "known_error": "Against 60 measured levels of pairs, most of them in Si and none a deep one in an oxide, this method's HSE06 missed by 0.09 eV on average and by at most 0.42, so close levels or spins may be in the wrong order, and 14 of the 60 came out metastable or at or beyond a band's edge. Against 18 measured binding energies HSE06 missed by 0.21 eV on average and by at most 0.74, nearly always binding too strongly. Other functionals' values weren't checked against measurements. Levels in wide-gap oxides and nitrides are probably less sure, since they move with the share of exact exchange. The large cell moved about 95% of r²SCAN's levels and bindings by 0.09 eV or less, though it tends to move a layered host's further. Searching 61 defects again, with three times the random moves, found a lower state in HSE06 for 5 of them, by 0.2 to 0.5 eV, and at 7 of 183 stable charges.", "definitions": "The two parts are nearest neighbours of their kinds of site, and an interstitial lies beside its partner or on an atom beside it. A binding energy is the separate parts' energy less the pair's, so it's positive where they attract. At a fixed charge the parts share it in the cheapest way that their counted states allow, which may leave a hole (h⁺) or an electron (e⁻) to the crystal. At a given Fermi level each has its own stable charge, and electrons come and go at that level. A neutral defect is the lowest of its neutral state and its charged ones with their carriers given to the crystal, at the band's edge or self-trapped. Each charge has the lowest sites, shape and spin that were found for it, so a level may join states on unlike sites. Levels are thermodynamic. Stable charges, structures and unlabelled values are HSE06's. A level at or just beyond an edge is of a localised state, and may lie inside the real gap, above all where HSE06's is too narrow. Another functional's values are for the same charges, from its own valence band, and may lie outside its own gap. They're left out where no such state was obtained in it, or its lowest isn't counted. A state isn't counted if a carrier has over 30% of its weight spread on the far half of the atoms, so shallow, hydrogen-like levels are missing, and such a donor or acceptor shows as charged across the gap. Nor is one in which the host breaks down at an extreme charge, by joining its anions with more holes than the parts bring or by further atoms leaving their sites, though most that have a milder charge's shape do count, as do most pairs with v_O at +2. Such states weren't searched in full. A state's energy is its cell's less the perfect cell's, with its electrons exchanged at the valence band's top and no reservoir for its atoms. Its nearest atoms are in Å from its middle. An atom's moment is the spin in its share of the cell, which can be a neighbour's dangling bond's. A small v is a vacancy.", "notes_with_values_in_HSE06_unless_they_name_another_method": ["Some of these results are doubtful; see the notes after them."], "band_gap_eV": {"HSE06": 2.53, "PBE0": 3.21, "r2SCAN": 1.24}, "binding_energies": {"at_fixed_charge": [{"reaction": "N_O(-1) + Si_Zn(+2) → N_O–Si_Zn(+1)", "binding_eV": {"HSE06": 1.7, "PBE0": 1.71, "r2SCAN": 1.6, "r2SCAN_in_the_large_cell": 1.6}}], "by_fermi_level_in_HSE06": [{"fermi_level": "the valence band's top", "reaction": "N_O(+3) + Si_Zn(+2) + 4 e⁻ → N_O–Si_Zn(+1)", "binding_eV": {"HSE06": -1.16}}, {"fermi_level": "mid-gap", "reaction": "N_O(0) + Si_Zn(+2) + e⁻ → N_O–Si_Zn(+1)", "binding_eV": {"HSE06": 1.58}}, {"fermi_level": "the conduction band's bottom", "reaction": "N_O(-1) + Si_Zn(+2) → N_O–Si_Zn(+1)", "binding_eV": {"HSE06": 1.7}}], "between_neutral_defects_in_HSE06": {"binding_eV": {"HSE06": 2.84}, "with_their_carriers_in_the_crystal": ["N_O–Si_Zn(+1)", "Si_Zn(+2)"]}, "further_apart_in_r2SCAN": {"charge": 1, "about": "Some pairings beyond nearest neighbours, on the nearest pair's kinds of site, each relaxed once at its spin, with no search. A negative energy means that it's bound more strongly.", "pairings": [{"sites_apart_Å": 3.23, "energy_above_the_nearest_pair_eV": {"r2SCAN": 0.76}}, {"sites_apart_Å": 3.79, "energy_above_the_nearest_pair_eV": {"r2SCAN": 0.76}}, {"sites_apart_Å": 3.79, "energy_above_the_nearest_pair_eV": {"r2SCAN": 0.77}}, {"sites_apart_Å": 3.79, "energy_above_the_nearest_pair_eV": {"r2SCAN": 0.79}}, {"sites_apart_Å": 4.57, "energy_above_the_nearest_pair_eV": {"r2SCAN": 0.82}}, {"sites_apart_Å": 4.57, "energy_above_the_nearest_pair_eV": {"r2SCAN": 0.83}}]}}, "stable_charges_in_HSE06": [1], "charge_transition_levels": [], "parts_alone": {"N_O": {"stable_charges_in_HSE06": [3, 0, -1], "charge_transition_levels": [{"transition": "(+3/0)", "above_valence_band_eV": {"HSE06": 0.49, "PBE0": 0.86, "r2SCAN": -0.55, "r2SCAN_in_the_large_cell": -0.56}, "below_conduction_band_in_HSE06_eV": 2.04}, {"transition": "(0/-1)", "above_valence_band_eV": {"HSE06": 1.39, "PBE0": 1.76, "r2SCAN": 0.65, "r2SCAN_in_the_large_cell": 0.64}, "below_conduction_band_in_HSE06_eV": 1.14}], "levels_of_metastable_charges_between": [{"transition": "(+3/+2)", "above_valence_band_eV": {"HSE06": 0.79, "PBE0": 1.16}, "below_conduction_band_in_HSE06_eV": 1.74}, {"transition": "(+2/+1)", "above_valence_band_eV": {"HSE06": 0.33, "PBE0": 0.7}, "below_conduction_band_in_HSE06_eV": 2.2}, {"transition": "(+1/0)", "above_valence_band_eV": {"HSE06": 0.35, "PBE0": 0.72, "r2SCAN": -0.1, "r2SCAN_in_the_large_cell": -0.1}, "below_conduction_band_in_HSE06_eV": 2.18}]}, "Si_Zn": {"stable_charges_in_HSE06": [2], "charge_transition_levels": []}}, "states": [{"method": "HSE06", "charge": 3, "stable_for_fermi_levels_eV": null, "net_spin_μB": 0, "structure": "One O lies between the sites, with 1 N at 1.55 Å and 3 Zn at 2.05 to 2.15 Å. One N lies 0.77 Å from a 4-fold site of O, with 1 O at 1.55 Å, 1 Si at 1.77 Å and 2 Zn at 2.00 to 2.04 Å. One Si lies on a 4-fold site of Zn, with 3 O at 1.65 to 1.66 Å and 1 N at 1.77 Å. A 4-fold site of O is empty, 1.14 Å from the O, 2.63 Å from the N and 3.70 Å from the Si.", "energy_eV": {"HSE06": 2862.317}, "of_which_Kumagai_Oba_correction_eV": 1.475}, {"method": "HSE06", "charge": 2, "stable_for_fermi_levels_eV": null, "net_spin_μB": 1, "structure": "One N lies on a 4-fold site of O, with 1 Si at 1.75 Å and 3 Zn at 2.05 to 2.27 Å. One Si lies on a 4-fold site of Zn, with 3 O at 1.66 Å and 1 N at 1.75 Å. Those two atoms are 1.75 Å apart. Its largest moments, in μB, are 0.71 on N.", "energy_eV": {"HSE06": 2861.42}, "of_which_Kumagai_Oba_correction_eV": 0.704}, {"method": "HSE06", "charge": 1, "stable_for_fermi_levels_eV": [0.0, 2.53], "net_spin_μB": 0, "structure": "One N lies on a 4-fold site of O, with 1 Si at 1.69 Å and 3 Zn at 1.99 to 2.00 Å. One Si lies on a 4-fold site of Zn, with 3 O at 1.68 to 1.69 Å and 1 N at 1.69 Å. Those two atoms are 1.69 Å apart.", "energy_eV": {"HSE06": 2861.21}, "of_which_Kumagai_Oba_correction_eV": 0.17, "nearest_atoms": ["N 0.69 -0.40 -0.27", "Si -0.69 0.40 0.27", "O -2.11 -0.35 -0.25", "O -0.75 2.00 -0.25", "O -0.75 0.43 1.96", "Zn 0.87 -2.31 0.26", "Zn 2.44 0.40 0.26", "Zn 0.88 -0.51 -2.25"], "next_state_found": {"method": "HSE06", "higher_by_eV": {"HSE06": 0.03}, "net_spin_μB": 0, "structure": "One N lies on a 4-fold site of O, with 1 Si at 1.69 Å and 3 Zn at 1.98 Å. One Si lies on a 4-fold site of Zn, with 3 O at 1.68 Å and 1 N at 1.69 Å. Those two atoms are 1.69 Å apart."}}], "search": {"charges_tried": [-1, 0, 1, 2, 3], "r2SCAN_relaxations_in_the_small_cell": 231, "r2SCAN_relaxations_in_the_main_cell": 14, "HSE06_relaxations": 6}, "host_crystal": {"lattice": "relaxed in r²SCAN", "primitive_cell_Å": ["3.2351 0.0000 0.0000", "-1.6176 2.8017 0.0000", "0.0000 0.0000 5.2112"], "atoms_Å": ["Zn 0.0000 1.8678 5.2096", "Zn 1.6176 0.9339 2.6040", "O 0.0000 1.8678 1.9767", "O 1.6176 0.9339 4.5823"], "static_permittivity_in_r2SCAN_xx_yy_zz": [8.8, 8.8, 9.7], "supercells": {"small": {"atoms": 72, "nearest_image_Å": 10}, "main": {"atoms": 140, "nearest_image_Å": 12.4, "matrix": [[2, 4, -1], [1, -3, -1], [-4, -3, -1]], "k_point": [0.23, -0.23, 0.25]}, "large": {"atoms": 280, "nearest_image_Å": 16}}}, "notes_on_the_results": {"notes_with_values_in_HSE06_unless_they_name_another_method": ["N_O(+3) has more of the host's atoms off their sites than at -1, so its further carriers may be held by the rearranged host as much as by the defect."]}, "run_times": ["search of many r²SCAN relaxations, four at a time, in the small cell, 8 runs (72 atoms): 498 to 979 s each on 16 vCPUs (AMD EPYC).", "r²SCAN relaxation, in the main cell, 22 runs: 40 to 304 s each on 8 vCPUs (AMD EPYC, Intel Xeon).", "HSE06 band edges, in the primitive cell (4 atoms): 8 s on 32 vCPUs (AMD EPYC).", "r²SCAN band edges, in the primitive cell, 2 runs (4 atoms): 5 to 10 s each on 32 vCPUs (AMD EPYC).", "HSE06 relaxation, in the main cell, 7 runs: 5 to 20 s each on one H100.", "r²SCAN relaxation, in the large cell: 57 s on 32 vCPUs (AMD EPYC).", "r²SCAN relaxation, in the large cell: 6 s on one H100.", "PBE0 relaxation, in the main cell, 2 runs: 5 s each on one H100.", "PBE0 band edges, in the primitive cell (4 atoms): 7 s on 32 vCPUs (AMD EPYC)."]}